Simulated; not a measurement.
{"title": "A matched pair for the selective deposition of Ru: Ru(EtCp)₂, with Hacac as the inhibitor, on Ru(0001) and on Ta₂O₅", "precursor": "Ru(EtCp)₂ [bis(ethylcyclopentadienyl)ruthenium]", "inhibitor": "Hacac [acetylacetone (enol)]", "co-reactant": "H₂ [hydrogen]", "series": ["Selective deposition: Ru(EtCp)₂ [bis(ethylcyclopentadienyl)ruthenium], after each inhibitor, on two surfaces. The first is bare Ru(0001), and the second is amorphous Ta₂O₅ with 4.7 OH per nm²", "Selective deposition: Ru(EtCp)₂ [bis(ethylcyclopentadienyl)ruthenium], after Hacac [acetylacetone (enol)], on two surfaces. The first is bare Ru(0001), and the second is each member in turn"], "method": "Plane-wave PAW DFT, on periodic slabs. Learned potentials quenched any glass and proposed the poses and paths, and r²SCAN+rVV10 refined the lowest, so it gives the structures, bond lengths and charges. The other functionals' energies are single points on those structures, with hybrids only where the slab has a gap. A lower pose or path may exist, and only a few sorts of first reaction were searched. On a layer those were up to three sorts at what is left of the surface, and one attack on the inhibitor.", "known_errors": "Such calculations failed our test of whether they predict a measured selectivity. A kinetic rule, which we fixed beforehand, turned their energies into a call of growth on one surface, on the other, or with no selectivity. It was right for 22 of 50 published cases (44%), where always saying “no selectivity” is right for 25. Of the 25 selective cases it got 6 and had 3 backwards, and it called 9 of the other 25 selective. Where all the functionals agreed it was right for 19 of 38. On 24 further cases it got 11, as does that same guess. This tests the slabs, the energies and that rule together, and says nothing of any one energy's accuracy. The simpler comparisons of rates that are given here weren't tested themselves, and neither they nor the methods' agreement should be read as a forecast of whether or where a film grows. Each surface is one small, ideal patch, which is taken to stay as it is. A rate is that of the most reactive site that was found, however scarce, so a face with few such sites can seem as reactive as one with many. Steps, grain boundaries, dirt, later reactions, the precursor's decomposition in the gas and the growth of nuclei are left out, so a ratio of first steps' rates isn't a film's selectivity. This method's transition states missed our check against measurements: r²SCAN+rVV10 put 18 of 19, mostly of small molecules on silicon and metals, lower against the gas than experiments do, and was off by 0.38 eV on average (76% of their mean size, or 3.7 decades in a rate at 250 °C), and rev-vdW-DF2 by 0.30 eV (59%). A second check judged r²SCAN+rVV10's mean errors by pass marks that we fixed beforehand. Its measurements are mostly of small molecules, and its desorptions mostly of weakly bound ones, near 200 K. The 55 free-energy barriers to desorption from metals were 22% off, mostly too high, which passes, but is no better than guessing one value for all (rev-vdW-DF2 was 30% off, mostly too low, and misses). Without Au and Ag r²SCAN+rVV10's error is 32%, which would miss. The 31 on bare oxides and graphite were 18% off, which passes (rev-vdW-DF2 was 29% off, and misses). The 20 prefactors of desorption were 1.5 decades off, mostly too high, which only just passes, but is no better than guessing one value for all. The 16 free-energy barriers to a first reaction on metals were 26% off, mostly too low, which misses (rev-vdW-DF2 was 26% off, mostly too low, and misses). The 14 free-energy barriers to a layer's decomposition on metals were 51% off, mostly too high, which misses, and is no better than guessing one value for all (rev-vdW-DF2 was 50% off, and misses). The worst was four times too high, in a perfect layer that left its fragments no free site, and 3 more layers gave no value. The 10 chances that a precursor reacts at a collision were 4.2 decades off, too high in 8, which misses, and is no better than guessing one value for all (rev-vdW-DF2 was 4.0 decades off, too high in 8, and misses). About half of those references are our estimates from the dose that saturates a face, whereas the calculation is for its best site. The 12 chances that H₂ or CH₄ reacts at a collision with a metal were 1.6 decades off, too high in 12, which passes (rev-vdW-DF2 was 1.0 decades off, too high in 10, and passes). The 43 full layers' densities were 27% off, which misses. On metals the outcome was right for 42 of 43 molecules that react on heating, and 18 of 27 that leave whole, which misses. Another 5 of its slowest cases hadn't ended. No rate was checked for a precursor of Mo, Ru or Hf, on a native oxide, or for any precursor on a layer. The Ta₂O₅ slab isn't in its lowest form. The values here count from the slab as it was prepared, unless they say otherwise.", "definitions": "Energies are electronic ones, in eV, with no zero-point term. A binding energy, a top and a reaction energy count from the surface and the molecule apart, and are negative where they lie lower. A reaction's top is its highest saddle, or what stands in for one, and its products may lie higher still. Its barrier is that top above the whole molecule's bound state, as it's given. No barrier was searched between that state and the gas or a path's start, so the desorption barrier is taken as the binding's size. A reaction's values are those of the site where its path was followed, and its product may lie lower at another. A table of the fastest reaction's rates takes each method's own fastest at each temperature. But on a layer each reaction's way in from the gas was followed too, and gives the top where it's the harder step. A layer's loss counts from the intact layer, with any co-reactant apart. It's that of one of the better-held molecules, so a weaker one may go sooner, and the last ones later. A method that has no value for it is given r²SCAN+rVV10's in the fates. Those and the uptakes are a freshly dosed layer's, before any co-reactant. A star marks what is bound to the surface, and ·H a molecule or ligand that has taken up a hydrogen.", "rates": {"about": "Rates are by transition-state theory, from each named method's energies on r²SCAN+rVV10's structures, with a value for each temperature. The spread is the range of the methods' logarithms. rev-vdW-DF2 and optB88-vdW are close kin, so their agreement shows little. Gases are ideal, with their translation, rigid rotation, symmetry number and spin. Calculated vibrations are r²SCAN+rVV10's harmonic ones, of the whole molecule and of the surface's light atoms that it engages. A small imaginary one counts as real, and any under 50 cm⁻¹ is raised to that. Estimated vibrations come from a rule of ours, which turns a gas's rigid motions into soft vibrations and is fitted to calculated ones, so their prefactors are only typical ones. On 919 calculated states, most of them outside that fit, it misses the free energy's thermal part by 12% on average (about 13-fold in a rate at 280 °C), and by far more with bulky ligands, so it's shifted to match a like calculated state where there is one. For a bulky precursor that is bonded or reacting on an insulator's layer, that shift instead comes from fits of ours to how tightly its structure is held, made on about 4,000 calculated states. With each face left out in turn, they miss those states' thermal part by 5% on average (about threefold in a rate at 250 °C). They're less sure in the most crowded states, and at a top that is no saddle. On a conductor's layer the same fits are used, and are less sure, since they were made on insulators. They're corrected there by half of their mean miss on the clean face, for that precursor or else for others. Every site is taken to cover 0.2 nm², to match the calculated one, to ignore its neighbours and to trap each molecule that strikes it while it's empty. Desorption follows from that by detailed balance. “At once” marks a constant over kT/h, about 10¹³ s⁻¹, where this theory fails and no spread is given. A reaction's rate is how fast an unreacted site is converted for good, if that were its only reaction. A product can fall back until its by-product leaves, or until a further step uses it up, which is assumed to take a second. Only the time that a site spends unreacted is counted, so a rate can exceed that step's. A layer's group that leaves as a molecule counts as lost only once it's in the gas. An H atom that splits off an arriving molecule on a metal is assumed not to return. The rate includes the wait for a molecule, so it can't exceed the collisions, and methods that all reach that limit may still differ on the barrier. Tunnelling, other conformers and a weakly bound molecule's free gliding are left out, so the spread isn't the whole error. These are single steps on an ideal face, and not rates of growth.", "celsius": [150, 250, 350], "pressures_Pa": {"precursor": 10, "inhibitor": 100, "co-reactant": 100}}, "surfaces": {"Ru(0001)": {"is": "bare Ru(0001)", "work_function_eV": {"r²SCAN+rVV10": 5.15}}, "Ta₂O₅": {"is": "amorphous Ta₂O₅ with 4.7 OH per nm²", "note": "This is one patch of 1.3 nm² of one glass, whose sites differ from each other and from other patches'.", "slab's_band_edges_from_the_vacuum_eV": {"r²SCAN+rVV10": {"highest_filled": -6.63, "lowest_empty": -2.87}, "HSE06-D3(BJ)": {"highest_filled": -7.41, "lowest_empty": -2.54}}}}, "precursor_on_the_clean_surfaces": {"Ru(0001)": {"doubts": ["Some of these results are doubtful; see the notes after them."], "whole_molecule": {"shortest_distances_Å": {"its Ru to the face's Ru": 2.56, "its C to the face's Ru": 2.14}, "its_most_stretched_bond": "Ru–C, by 114%", "bader_charge_of_the_bound_molecule_e": -0.38, "binding_energy_eV": {"r²SCAN+rVV10": -3.15, "rev-vdW-DF2": -2.7, "optB88-vdW": -2.62, "spread": "0.53 eV (17%)"}, "vibrations": "calculated", "desorption": {"log10_prefactor_per_second_at_250_C": 18.1, "log10_rate_constant_per_second": {"r²SCAN+rVV10": [-20.3, -13.0, -8.0], "rev-vdW-DF2": [-15.0, -8.6, -4.3], "optB88-vdW": [-14.0, -7.9, -3.7], "spread": [6.3, 5.1, 4.3]}}}, "fastest_reaction_by_r²SCAN+rVV10_at_250_C": {"equation": "Ru(EtCp)₂ → C₁₄H₁₇Ru* + H*, by C–H scission", "doubts": ["Its top is the highest structure on the lowest way through all that DFT's search calculated, and may be no true saddle.", "Some of these results are doubtful; see the notes after them."], "sort": "scission of one of its C–H bonds", "lengths_at_its_top_Å": {"C–H, parting": 1.44}, "bader_charge_of_the_gas's_atoms_at_its_end_e": -0.59, "reaction_energy_eV": {"r²SCAN+rVV10": -3.94, "rev-vdW-DF2": -3.44, "optB88-vdW": -3.31, "spread": "0.63 eV (16%)"}, "vibrations": "calculated", "log10_prefactor_per_second_at_250_C": 13.0, "notes_on_the_results": {"doubts": ["An approximate top stands in for its transition state, so its rate is rough.", "On its path the molecule comes near its periodic image, so the values include that contact."]}}, "other_reactions": [{"equation": "Ru(EtCp)₂ → Ru(EtCp)* + EtCp*", "no_result": "DFT followed it, but its top, its product or its rate was unsound, so its values are left out. As calculated it wasn't clearly faster than those that are given, though it might be."}], "notes_on_the_results": {"doubts": ["The bound molecule comes within 2.3 Å of its periodic image, so its energy includes that contact.", "The bound molecule has a bond far longer than in the gas (Ru–C, by 114%), so it's only loosely called whole. Its binding, and the barriers that count from it, are those of a molecule that has already opened or partly come apart."]}}}, "inhibitor_on_the_clean_surfaces": {"Ru(0001)": {"whole_molecule": {"shortest_distances_Å": {"its C to the face's Ru": 2.18, "its O to the face's Ru": 2.11, "its H to the face's Ru": 1.83}, "its_most_stretched_bond": "C–H, by 9%", "bader_charge_of_the_bound_molecule_e": -0.6, "binding_energy_eV": {"r²SCAN+rVV10": -2.17, "rev-vdW-DF2": -1.67, "optB88-vdW": -1.52, "spread": "0.65 eV (30%)"}, "vibrations": "calculated", "desorption": {"log10_prefactor_per_second_at_250_C": 20.0, "log10_rate_constant_per_second": {"r²SCAN+rVV10": [-6.1, -1.1, 2.3], "rev-vdW-DF2": [-0.2, 3.7, 6.3], "optB88-vdW": [1.5, 5.1, 7.5], "spread": [7.6, 6.2, 5.2]}}}, "fastest_reaction_by_r²SCAN+rVV10_at_250_C": {"equation": "Hacac → C₅H₇O₂* + H*, by C–H scission", "doubts": ["Some of these results are doubtful; see the notes after them."], "sort": "scission of one of its C–H bonds", "lengths_at_its_top_Å": {"C–H, parting": 1.39}, "bader_charge_of_the_gas's_atoms_at_its_end_e": -1.01, "reaction_energy_eV": {"r²SCAN+rVV10": -3.0, "rev-vdW-DF2": -2.44, "optB88-vdW": -2.28, "spread": "0.72 eV (24%)"}, "vibrations": "calculated", "notes_on_the_results": {"doubts": ["Its reaction energy is that of a lower form of the product, to which no way was calculated."]}}, "other_reactions": [{"equation": "Hacac → acac* + H*, by O–H scission", "doubts": ["Some of these results are doubtful; see the notes after them."], "r²SCAN+rVV10": {"reaction_energy_eV": -2.68}, "notes_on_the_results": {"doubts": ["Its reaction energy is that of a lower form of the product, to which no way was calculated."]}}]}, "Ta₂O₅": {"cell": "1.27 nm², 102 atoms before the gas, 1×1 k-points and 540 eV", "whole_molecule": {"shortest_distances_Å": {"its O to the face's H": 1.72}, "bader_charge_of_the_bound_molecule_e": 0.07, "binding_energy_eV": {"r²SCAN+rVV10": -1.36, "rev-vdW-DF2": -1.17, "optB88-vdW": -1.46, "HSE06-D3(BJ)": -1.46, "ωB97M-V": -1.44, "spread": "0.29 eV (21%)"}, "vibrations": "calculated", "desorption": {"log10_prefactor_per_second_at_250_C": 19.0, "log10_rate_constant_per_second": {"r²SCAN+rVV10": [4.0, 6.9, 8.8], "rev-vdW-DF2": [6.2, 8.7, 10.3], "optB88-vdW": [2.8, 6.0, 8.0], "HSE06-D3(BJ)": [2.8, 5.9, 8.0], "ωB97M-V": [3.0, 6.1, 8.2], "spread": [3.4, 2.8, 2.3]}}}, "fastest_reaction_by_r²SCAN+rVV10_at_250_C": {"equation": "OH* + Hacac → acac* + H₂O", "sort": "condensation of its O–H with the face's O–H group", "lengths_at_its_top_Å": {"O–H, parting": 1.16, "H–O, forming": 1.25, "Ta–O, forming": 2.04}, "reaction_energy_with_the_by_product_in_the_gas_eV": {"r²SCAN+rVV10": -0.86, "rev-vdW-DF2": -0.75, "optB88-vdW": -0.95, "HSE06-D3(BJ)": -0.87, "ωB97M-V": -0.95, "spread": "0.20 eV (23%)"}, "vibrations": "calculated", "log10_prefactor_per_second_at_250_C": 12.7}, "other_reactions": [{"equation": "Hacac → acac* + H*, by O–H scission", "doubts": ["Some of these results are doubtful; see the notes after them."], "r²SCAN+rVV10": {"reaction_energy_eV": -1.16}, "notes_on_the_results": {"doubts": ["At 250 °C its product mostly falls back.", "Its product is only a shoulder just past the saddle, and no settled form of it was found."]}}]}}, "inhibitor_layers": {"Ru(0001)": {"form": "a layer of C₅H₇O₂ from Hacac, held by C–Ru and O–Ru bonds (Hacac → C₅H₇O₂* + ½ H₂)", "molecules_in_the_cell": 4, "molecules_per_nm2": 2.5, "height_Å": 4.5, "bonds_to_the_face": {"C–Ru": {"for_each_molecule": 3.0, "mean_Å": 2.25}, "O–Ru": {"for_each_molecule": 1.8, "mean_Å": 2.17}}, "share_of_the_face_hidden_from_above": 0.89, "widest_opening_from_above_Å": 1.5, "widest_opening_with_one_missing_Å": 3.9, "energy_of_adding_the_first_eV": {"r²SCAN+rVV10": -2.35, "rev-vdW-DF2": -1.91, "optB88-vdW": -1.8, "spread": "0.55 eV (23%)"}}, "Ta₂O₅": {"height_Å": 3.5, "bonds_to_the_face": {"O–Ta": {"for_each_molecule": 1.8, "mean_Å": 2.12}}, "hydrogen_bonds": {"the face's O–H to its O": {"for_each_molecule": 0.5, "mean_Å": 1.73}}, "share_of_the_face_hidden_from_above": 0.85, "widest_opening_with_one_missing_Å": 5.3, "face's_protons_left_in_the_cell": {"O–H": 2}, "energy_of_adding_the_first_eV": {"r²SCAN+rVV10": -0.86, "rev-vdW-DF2": -0.75, "optB88-vdW": -0.95, "HSE06-D3(BJ)": -0.87, "ωB97M-V": -0.95, "spread": "0.20 eV (23%)"}, "loss_by_heat": {"equation": "C₅H₇O₂* + H* → Hacac", "doubts": ["The step C₅H₇O₂* + H* → Hacac uses up a cell's 2 remaining acidic H, so by itself it can take at most 2 of its 4 molecules, and only thins the layer.", "Some of these results are doubtful; see the notes after them."], "reaction_energy_with_the_by_product_in_the_gas_eV": {"r²SCAN+rVV10": 1.11, "rev-vdW-DF2": 0.93, "optB88-vdW": 1.24, "HSE06-D3(BJ)": 1.05, "ωB97M-V": 1.26, "spread": "0.33 eV (30%)"}, "vibrations": "calculated", "log10_rate_per_molecule_per_second": {"r²SCAN+rVV10": [-0.5, 2.2, 4.1], "rev-vdW-DF2": [0.4, 3.0, 4.7], "optB88-vdW": [-0.5, 2.2, 4.1], "HSE06-D3(BJ)": [0.2, 2.7, 4.5], "ωB97M-V": [-2.5, 0.5, 2.6], "spread": [2.9, 2.5, 2.1]}, "notes_on_the_results": {"doubts": ["A stretch of its way has no located saddle, and a higher one may lie there.", "The layer is crowded, in that its weakest molecule gains 1.1 eV less than a lone one in r²SCAN+rVV10. Any one molecule's loss can relieve that, so a fast loss may only thin the layer."]}}, "loss_by_H₂": {"equation": "C₅H₇O₂* + H₂ → Hacac + H*", "doubts": ["Some of these results are doubtful; see the notes after them."], "note": "In r²SCAN+rVV10 its top is crossed far faster than this, and the rate is set by the escape of what leaves.", "reaction_energy_with_the_by_product_adsorbed_eV": {"r²SCAN+rVV10": 1.01, "rev-vdW-DF2": 1.09, "optB88-vdW": 1.15, "HSE06-D3(BJ)": 0.94, "ωB97M-V": 1.12, "spread": "0.21 eV (21%)"}, "reaction_energy_with_the_by_product_in_the_gas_eV": {"r²SCAN+rVV10": 2.2, "rev-vdW-DF2": 1.95, "optB88-vdW": 2.34, "HSE06-D3(BJ)": 2.02, "ωB97M-V": 2.27, "spread": "0.39 eV (18%)"}, "vibrations": "calculated", "log10_rate_per_molecule_per_second": {"r²SCAN+rVV10": [-16.3, -11.3, -7.9], "rev-vdW-DF2": [-13.3, -8.9, -6.1], "optB88-vdW": [-17.9, -12.6, -9.0], "HSE06-D3(BJ)": [-14.2, -9.6, -6.5], "ωB97M-V": [-17.1, -11.9, -8.4], "spread": [4.6, 3.7, 2.9]}, "notes_on_the_results": {"doubts": ["The layer is crowded, in that its weakest molecule gains 1.1 eV less than a lone one in r²SCAN+rVV10. Any one molecule's loss can relieve that, so a fast loss may only thin the layer."]}}, "notes_on_the_results": {"doubts": ["At 200 °C, with the inhibitor at 100 Pa and what it gives off at 0.1 Pa, this layer's free energy is up to 0.3 eV a cell above that of a layer of 3 molecules, by r²SCAN+rVV10 and a lone molecule's thermal terms. So it would fill only with more of the inhibitor, or less of that gas."]}}}, "precursor_on_a_full_layer": {"Ru(0001)": {"cell": "1.57 nm², with 156 atoms in the slab and its layer, 2×2 k-points and a cutoff of 540 eV", "not_searched": ["The clean face's reaction Ru(EtCp)₂ → Ru(EtCp)* + EtCp* wasn't searched here."], "whole_molecule": {"shortest_distances_Å": {"its H to an inhibitor's O": 2.42}, "height_of_its_Ru_above_the_undisturbed_layer's_highest_heavy_atom_Å": 0.5, "bader_charge_of_the_bound_molecule_e": -0.01, "binding_energy_eV": {"r²SCAN+rVV10": -0.95, "rev-vdW-DF2": -0.85, "optB88-vdW": -1.17, "spread": "0.32 eV (34%)"}, "vibrations": "estimated", "desorption": {"log10_prefactor_per_second_at_250_C": 18.2, "log10_rate_constant_per_second": {"r²SCAN+rVV10": [8.3, 10.2, 11.5], "rev-vdW-DF2": [9.5, 11.2, 12.3], "optB88-vdW": [5.7, 8.1, 9.7], "spread": [3.8, 3.1, 2.6]}}}, "other_reactions": [{"equation": "[C₅H₆O₂]H* + Ru(EtCp)₂ → [C₅H₆O₂]Ru(EtCp)* + EtCpH, where the inhibitor's group is in square brackets", "r²SCAN+rVV10": {"reaction_energy_with_the_by_product_in_the_gas_eV": 2.41}}]}}, "precursor_on_a_layer_with_one_molecule_missing": {"Ta₂O₅": {"note": "These take the layer as given, though r²SCAN+rVV10 doesn't show it to stay at 250 or 350 °C.", "cell": "1.27 nm², with 138 atoms in the slab and its layer, 1×1 k-points and a cutoff of 540 eV", "not_searched": ["The clean face's reaction Ru(EtCp)₂ → Ru(EtCp)* + EtCp* wasn't searched here."], "whole_molecule": {"shortest_distances_Å": {"its C to the face's H": 2.15}, "height_of_its_Ru_above_the_undisturbed_layer's_highest_heavy_atom_Å": -1.2, "bader_charge_of_the_bound_molecule_e": 0.03, "binding_energy_eV": {"r²SCAN+rVV10": -1.12, "rev-vdW-DF2": -0.97, "optB88-vdW": -1.37, "HSE06-D3(BJ)": -1.2, "spread": "0.40 eV (36%)"}, "vibrations": "estimated", "desorption": {"log10_prefactor_per_second_at_250_C": 18.2, "log10_rate_constant_per_second": {"r²SCAN+rVV10": [6.2, 8.6, 10.1], "rev-vdW-DF2": [8.0, 10.0, 11.3], "optB88-vdW": [3.2, 6.1, 8.0], "HSE06-D3(BJ)": [5.3, 7.8, 9.4], "spread": [4.8, 3.9, 3.3]}}}, "fastest_reaction_by_r²SCAN+rVV10_at_250_C": {"equation": "O–H* + Ru(EtCp)₂ → O–Ru(EtCp)* + EtCpH", "sort": "exchange of its EtCp with the face's O–H", "lengths_at_its_top_Å": {"O–H, parting": 1.22, "H–C, forming": 1.37, "Ru–O, forming": 2.3}, "reaction_energy_with_the_by_product_in_the_gas_eV": {"r²SCAN+rVV10": 1.58, "rev-vdW-DF2": 1.63, "optB88-vdW": 1.34, "HSE06-D3(BJ)": 1.54, "spread": "0.29 eV (18%)"}, "vibrations": "estimated", "log10_prefactor_per_second_at_250_C": 11.8}, "other_reactions": [{"equation": "O–H* + Ru(EtCp)₂ → O–Ru(EtCp)* + EtCpH, at another place", "r²SCAN+rVV10": {"reaction_energy_with_the_by_product_in_the_gas_eV": 2.38}}]}}, "comparison": {"about": "These are calculated steps on ideal slabs, and no forecast of whether or where a film grows, even where the methods agree. A rule that we built on such steps called 22 of 50 published cases of selective deposition rightly (44%), where always saying “no selectivity” gets 25. What follows comes from the same states as the rates above. The precursor's uptake is how often an empty site gains it for at least a second. Where the bound molecule stays that long, every collision is assumed to count, less any that a calculated saddle before that state turns back. Otherwise it's the collisions times the chance of its likeliest reaction that leaves its central atom there. It has a range where a product can fall back or carry that atom off, or where the whole molecule, if it ignored its neighbours, would fill most sites but leaves within a second, as the further step that uses that state up takes a second or no time. Where r²SCAN+rVV10 has a by-product leave within that second, its calculated exit is the further step, and gives no range. By our own criterion the inhibitor stays where a lone molecule takes the layer's form within 100 s at 100 Pa, and then can't return to the gas within a second. A form that loses an H to a metal, or an acidic one to a bare metallic nitride's N or a metal's adsorbed O (whose hop to the metal is assumed), stays instead unless it's over 0.2 eV uphill in free energy, with that H adsorbed or gone as H₂ at 0.1 Pa, and always where we lack the H's energy. The layer is then taken to be complete, unless heat removes one of its molecules, or takes one over the top of a scission on a metal (other than a β hydrogen's), within a second, which may only thin it, and the precursor then has no rate. Nor has it where a form that wouldn't last crosses such a top, or loses one of two fragments other than H, sooner than it returns to the gas. Otherwise, where no form stays the surface is taken to be clean, though a few molecules may still break there, and where only another form does, whose layer wasn't calculated, the precursor has no rate. A layer is full by our own cut-off on what a further molecule gains, and a missing molecule's site is as it was before the inhibitor came. Further bonds, cross-links and reactions of a molecule's leftover ligands are left out, and only a few sorts of loss were searched. A form that has given off a by-product is assumed not to return, though on a hydroxylated oxide it might, by taking a neighbouring OH's proton.", "the_inhibitor's_fate": {"Ru(0001)": {"note": "These leave out its decomposition, which has no calculated rate.", "r²SCAN+rVV10": ["stays unless it decomposes", "stays unless it decomposes", "stays unless it decomposes"], "rev-vdW-DF2": ["stays unless it decomposes", "stays unless it decomposes", "stays but may not fill its layer"], "optB88-vdW": ["stays unless it decomposes", "stays unless it decomposes", "stays but may not fill its layer"]}, "Ta₂O₅": {"r²SCAN+rVV10": ["stays but may not fill its layer", "is thinned by heat", "is thinned by heat"], "rev-vdW-DF2": ["is thinned by heat", "is thinned by heat", "is thinned by heat"], "optB88-vdW": ["stays", "is thinned by heat", "is thinned by heat"], "HSE06-D3(BJ)": ["is thinned by heat", "is thinned by heat", "is thinned by heat"], "ωB97M-V": ["stays", "is thinned by heat", "is thinned by heat"]}}, "log10_of_the_precursor's_uptake_on_Ru(0001)_over_that_on_Ta₂O₅": {"without the inhibitor": {"r²SCAN+rVV10": ["0.0 to 10.2", 8.6, 8.0], "rev-vdW-DF2": [11.0, 9.8, 9.2], "optB88-vdW": ["0.0 to 6.9", "0.0 to 5.8", 5.7], "spread": [11.0, 9.8, 3.5]}}, "at_250_C": {"the inhibitor": "By r²SCAN+rVV10, on Ru(0001) the inhibitor stays unless it decomposes, and on Ta₂O₅ it is thinned by heat. On Ru(0001) no rate is given for the layer's loss by heat or H₂. On Ta₂O₅ heat removes a better-held molecule of the layer in very roughly 10^-2 s (C₅H₇O₂* + H* → Hacac, +1.1 eV), but that uses up the acidic H, and so only thins it. What that leaves can differ from the calculated gap. The film's own surface is like Ru(0001), so in this model further doses of the inhibitor would fare on the film as they do there.", "without the inhibitor": "By r²SCAN+rVV10, on Ru(0001) the precursor binds by 3.2 eV and stays, and is assumed to be taken up at every collision, which is an upper limit, as any barrier on its way in is left out. On Ru(0001) its bound state already has a bond far longer than in the gas, and so is partly reacted. On Ta₂O₅ the precursor is taken up by reacting (O–H* + Ru(EtCp)₂ → O–Ru(EtCp)* + EtCpH), at about 10^-4 s⁻¹. Its calculated uptake is at least tenfold faster on Ru(0001) by r²SCAN+rVV10 and rev-vdW-DF2, but left undecided between the two by optB88-vdW."}}, "run_times": {"about": "Measured hours of all the calculations that this pair draws on, most of which other records share. A card is a GPU.", "programs": ["dft", "dft", "PET-MAD-S 1.6.0", "simple-dftd3 1.7"], "r²SCAN+rVV10": {"core_hours": 2265.74, "card_hours": 0.26}, "rev-vdW-DF2": {"core_hours": 233.4}, "optB88-vdW": {"core_hours": 239.96}, "HSE06-D3(BJ)": {"core_hours": 0.52, "card_hours": 0.36}, "ωB97M-V": {"core_hours": 1.44, "card_hours": 0.63}, "searches, and other runs": {"core_hours": 884.58, "card_hours": 0.4}}}